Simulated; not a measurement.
{"formula": "Co(C4H6N8)(N3)2", "space_group": "P-1", "property": "one free layer's structure and bands, and the energy to peel it off the crystal", "method": {"name": "r²SCAN+rVV10, with HSE06 for the gap that is marked so", "program": "dft", "known_error": "Layers with moments or a Hubbard U are all but untested against measurement, and in our tests of r²SCAN+rVV10 on others its exfoliation energies lay within the wide scatter of measurements for three crystals and 35% under the one measurement for a fourth, the gaps of 11 monolayers were on average a fifth narrower than tunnelling spectra give on a substrate (which itself narrows them), and the ionisation energies of three dichalcogenides were within 0.15 eV of the usual values on a substrate, so that with the narrow gaps their affinities came out 0.4 to 0.6 eV too large, while wide-gap BN's ionisation energy was 1.5 eV too small. Those tests were all without HSE06."}, "notes": ["Energies are for each Å² that the layer has in the crystal.", "The gap is called direct or indirect in the zone of the layer's magnetic cell.", "Here k is in the reciprocal vectors of the layer's cell.", "The layer's values leave out spin–orbit coupling.", "The free layer keeps the order of spins that it has within the crystal, and no other was tried.", "The shortest contact between the crystal's layers is N–H.", "The layer was relaxed with about 14 Å of vacuum between its images, keeping its symmetry, and wasn't tested for distortions or unstable vibrations. Its cell is converged to about 0.3% by its stress, with any steps made between relaxations in fixed cells.", "The space group and the ground state are the bulk crystal's, as are the sizes of the errors in the later notes, though their warnings about the method hold for the layer too.", "The remaining notes are on the crystal's structure and ground state.", "r²SCAN makes azides too stable beside N₂. So an azide can seem stable though the real one would release energy by giving off N₂.", "Without a U, the gap in r²SCAN+rVV10 of a compound with moments on an open d shell can be several times too narrow.", "r²SCAN+rVV10 can choose the wrong magnetic order, or give one to a crystal that really has none."], "caution": "Some of these results are doubtful; see the notes after them.", "structure": {"free_layer": {"layer_group_in_its_standard_setting": "p-1", "cell": {"a": 10.463, "b": 11.635, "gamma": 105.62}, "columns": ["element", "x", "y", "height_Å", "moment_within_its_sphere_μB"], "atoms": [["Co", 0.0, 0.0, 0.0, 2.45], ["Co", 0.5, 0.0, 0.0, -2.45], ["C", 0.2775, 0.5198, -0.697, 0.0], ["C", 0.7775, 0.5198, -0.697, 0.0], ["C", 0.3596, 0.7432, -0.493, 0.0], ["C", 0.8596, 0.7432, -0.493, 0.0], ["C", 0.1404, 0.2568, 0.493, 0.0], ["C", 0.6404, 0.2568, 0.493, 0.0], ["C", 0.2225, 0.4803, 0.697, 0.0], ["C", 0.7225, 0.4803, 0.697, 0.0], ["N", 0.3564, 0.9976, -1.49, 0.01], ["N", 0.8564, 0.9976, -1.49, -0.01], ["N", 0.2561, 0.0243, -1.419, 0.0], ["N", 0.7561, 0.0243, -1.419, 0.0], ["N", 0.156, 0.052, -1.401, -0.01], ["N", 0.656, 0.052, -1.401, 0.01], ["N", 0.3765, 0.6338, -0.614, 0.0], ["N", 0.8765, 0.6338, -0.614, 0.0], ["N", 0.0075, 0.6422, -0.554, 0.0], ["N", 0.5075, 0.6422, -0.554, 0.0], ["N", 0.0665, 0.754, -0.409, 0.0], ["N", 0.5665, 0.754, -0.409, 0.0], ["N", 0.4778, 0.8187, -0.364, -0.02], ["N", 0.9778, 0.8187, -0.364, 0.02], ["N", 0.0222, 0.1812, 0.364, 0.02], ["N", 0.5222, 0.1812, 0.364, -0.02], ["N", 0.4335, 0.246, 0.409, 0.0], ["N", 0.9335, 0.246, 0.409, 0.0], ["N", 0.4925, 0.3578, 0.554, 0.0], ["N", 0.9925, 0.3578, 0.554, 0.0], ["N", 0.1235, 0.3662, 0.614, 0.0], ["N", 0.6235, 0.3662, 0.614, 0.0], ["N", 0.344, 0.948, 1.401, 0.01], ["N", 0.844, 0.948, 1.401, -0.01], ["N", 0.2439, 0.9757, 1.419, 0.0], ["N", 0.7439, 0.9757, 1.419, 0.0], ["N", 0.1436, 0.0024, 1.49, -0.01], ["N", 0.6436, 0.0024, 1.49, 0.01], ["H", 0.1979, 0.5295, -1.353, 0.0], ["H", 0.6979, 0.5295, -1.353, 0.0], ["H", 0.3256, 0.4559, -1.119, 0.0], ["H", 0.8256, 0.4559, -1.119, 0.0], ["H", 0.2654, 0.7652, -0.494, 0.0], ["H", 0.7654, 0.7652, -0.494, 0.0], ["H", 0.2346, 0.2348, 0.494, 0.0], ["H", 0.7346, 0.2348, 0.494, 0.0], ["H", 0.1744, 0.5441, 1.119, 0.0], ["H", 0.6744, 0.5441, 1.119, 0.0], ["H", 0.3021, 0.4705, 1.353, 0.0], ["H", 0.8021, 0.4705, 1.353, 0.0]], "relaxed_in": "r²SCAN+rVV10"}, "bulk_crystal": {"cell": {"a": 5.238, "b": 5.933, "c": 8.521, "alpha": 70.73, "beta": 89.6, "gamma": 83.48}, "sites": [["Co", "1a", 0, 0, 0], ["C", "2i", 0.069, 0.3762, 0.5089], ["C", "2i", 0.0856, 0.2375, 0.2589], ["N", "2i", 0.0323, 0.7094, 0.6165], ["N", "2i", 0.0853, 0.8356, 0.8206], ["N", "2i", 0.2704, 0.2469, 0.8979], ["N", "2i", 0.2805, 0.7467, 0.6204], ["N", "2i", 0.292, 0.7667, 0.1642], ["N", "2i", 0.3096, 0.8221, 0.7439], ["N", "2i", 0.4892, 0.2354, 0.8692], ["H", "2i", 0.0376, 0.2512, 0.6314], ["H", "2i", 0.2742, 0.3823, 0.4891], ["H", "2i", 0.2866, 0.2457, 0.2315]], "relaxed_in": "r²SCAN+rVV10", "starting_structure": "a measured one from the Crystallography Open Database"}}, "values": {"exfoliation_energy_meV_per_Å2": 22.1, "exfoliation_energy_meV_per_atom": 55, "layer_band_gap_eV": 1.21, "layer_gap_is_direct": null, "layer_least_direct_gap_eV": 1.25, "layer_least_direct_gap_at": "Γ", "layer_band_gap_hse06_eV": 3.01, "layer_ionisation_energy_eV": 4.49, "layer_electron_affinity_eV": 3.28, "layer_magnetic_order": "antiferromagnetic", "layer_thickness_between_outermost_nuclei_Å": 2.98, "layer_strain_when_freed_percent": {"least": -9.0, "greatest": 3.7}, "layer_spacing_in_the_crystal_Å": 4.0, "shortest_contact_between_layers_Å": 2.43}, "ground_state": {"method": "r²SCAN+rVV10", "program": "dft", "energy_above_hull_meV_per_atom": 369, "magnetic_order": "antiferromagnetic"}, "notes_on_the_results": {"notes": ["The layer changes its shape when it's freed, with atoms moving by up to 1.2 Å.", "The layer's gap comes out indirect, with its valence top at k = (0, 0.5) and its conduction bottom at k = (0.5, −0.5), but by under 0.1 eV, too little for the method to settle.", "In HSE06, by the DFT code, at the same positions and without spin–orbit coupling, the layer's gap is 3.01 eV. The crystal's gap in HSE06 is 3.50 eV.", "The cell given is the layer's magnetic one, with 2 times the area of its chemical cell."]}, "run_times": {"this_property": ["r²SCAN+rVV10 single point, 13 runs (50 atoms, spin-polarised): from 27 s to 44 s (both of those: 42 k-points) on 16 vCPUs (AMD EPYC), summing to 6.9 min.", "r²SCAN+rVV10 relaxation in a fixed cell, 13 runs (50 atoms, spin-polarised): from 51 s (42 k-points, 11 steps) to 3.5 min (42 k-points, 21 steps) on 16 vCPUs (AMD EPYC), summing to 18 min.", "r²SCAN+rVV10 single point with band energies, 2 runs (50 atoms, 6 k-points, spin-polarised, cell with vacuum): 90 s (bands at 37 k-points) and 1.9 min (bands at 44 k-points) on 16 vCPUs (AMD EPYC).", "HSE06 single point with band energies (50 atoms, 4 k-points, bands at 1 k-point, spin-polarised, cell with vacuum): 1.7 min on 32 vCPUs (AMD EPYC).", "HSE06 single point with band energies (50 atoms, 18 k-points, bands at 4 k-points, spin-polarised): 2.5 min on 16 vCPUs (AMD EPYC).", "Together these used 9.1 vCPU-hours."]}}